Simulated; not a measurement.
{"formula": "Ac2SiCl2", "space_group": "P-3m1", "property": "Bader charges", "method": {"name": "r²SCAN+rVV10, with Bader's analysis of the density", "program": "our DFT code", "known_error": "In our tests on over 100 crystals, our DFT code's and VASP's mean charges of an element differed by 0.01 e in the median, and by about 0.3 e at most, in perchlorates, where our DFT code's match a calculation with all the electrons."}, "notes": ["A Bader charge is not an oxidation state: in a salt it's usually smaller, and in an alloy it also counts how the atoms share the space.", "Our own script averages the atoms' charges, and gives any maximum of the density on a bond between two like atoms of a non-metal or metalloid to those atoms.", "The values leave out spin–orbit coupling."], "caution": "The crystal's structure or ground state is in some doubt; see the notes after the results.", "structure": {"cell": {"a": 4.705, "c": 8.183}, "sites": [["Ac", "2d", "1/3", "2/3", 0.2096], ["Si", "1a", 0, 0, 0], ["Cl", "2d", "1/3", "2/3", 0.6167]], "relaxed_in": "r²SCAN+rVV10", "starting_structure": "a calculated one from the Alexandria database"}, "values": {"mean_charges_e": {"Ac": 1.9, "Si": -2.12, "Cl": -0.84}, "mean_basin_volumes_Å3": {"Ac": 27.1, "Si": 42.0, "Cl": 30.0}}, "ground_state": {"method": "r²SCAN+rVV10", "program": "our DFT code", "energy_above_hull_meV_per_atom": 0, "magnetic_order": "none"}, "notes_on_the_results": {"notes": ["The remaining notes are on the crystal's structure and ground state.", "The crystal's strongest bonds, judged by their lengths, formed layers before its relaxation, and now form a three-dimensional network.", "At its size, the gap in r²SCAN+rVV10 is typically 20 to 40% too narrow, by our tests, and can be under half the real one."]}, "run_times": {"this_property": ["Our DFT code, r²SCAN+rVV10 single point with Bader charges (5 atoms, 288 k-points): 22 s on 4 vCPUs (Intel Xeon)."]}}